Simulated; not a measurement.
{"title": "Ga in place of Si, by its depth in Si(001)-2×1, strained by +1.5% in its plane", "sort": "surface segregation", "process": "epitaxy on Si from the vapour, or its doping, pretreatment or contamination", "equation": "Ga (deep) + Si (shallow) → Ga (shallow) + Si (deep)", "surface": "Si(001)-2×1, strained by +1.5% in its plane: rows of dimers, eight to a cell. It is clean.", "series": [{"series": "surface segregation, as the dopant changes (crystal: Si; face: (001)-2×1; cover: none; strain: strained by +1.5% in its plane)", "what_changes": "the dopant", "here": "Ga"}, {"series": "surface segregation, as the strain changes (dopant: Ga; crystal: Si; face: (001)-2×1; cover: none)", "what_changes": "the strain", "here": "strained by +1.5% in its plane"}, {"series": "surface segregation, as the cover changes (dopant: Ga; crystal: Si; face: (001)-2×1; strain: strained by +1.5% in its plane)", "what_changes": "the cover", "here": "none"}], "method": {"slab": "The slab has 14 atomic layers, and was built, before its strain, at the bulk's r²SCAN+rVV10 lattice constants. Its lowest two layers are held, as is the underside's ending of H. The top's reconstruction and cover were chosen, and weren't tested against others. The dopant was relaxed from the lattice's sites. No other form, such as an interstitial, was searched for. For this record DFT relaxed all but the 64 held atoms of the slab's 256 (GaSi₂₂₃H₃₂), in a periodic cell of 15.61 by 15.61 Å at 90° (2.44 nm²) that is 32.5 Å high.", "dft": "Plane-wave PAW DFT in our DFT code, with a cutoff of 510 eV (around which the plane waves fade out), the single k-point (0.25, 0.25), Gaussian smearing of 0.02 eV and a dipole correction. Structures were converged on r²SCAN+rVV10's own forces, to 0.03 eV/Å unless a doubt says otherwise, by our optimiser, in which a learned potential only chooses the next point. Each energy is then a single point with a search for lower electronic states, magnetic ones included. The values in HSE06-D3(BJ), rev-vdW-DF2 and RPBE are such single points on r²SCAN+rVV10's structures, and not those methods' own minima or saddles. RPBE has no dispersion term, so can put a state that dispersion binds, as it does a large adsorbed molecule, far too high.", "search": "Each slab was relaxed by DFT from the built lattice, with no search for rebuilt forms, so a lower form may exist. DFT also began from forms that like cases had found.", "warnings": "The optimiser's points go through the program's interface for dynamics, which can warn of a trajectory's energy whenever the search jumps to an unrelated structure. A real change of electronic state at a given structure shows against its single point, and is then listed as a doubt."}, "known_errors": ["This sort of step missed our check against measurements. Against 6 measured segregation enthalpies on Si(001) and Ge(001), r²SCAN+rVV10 was off by 0.29 eV on average (53% of their mean size), and too low in 4. On the same structures the error was 0.30 eV (53%) in HSE06-D3(BJ), 0.26 eV (47%) in rev-vdW-DF2, 0.28 eV (51%) in RPBE. Of 9 differences over 0.3 eV between those cases, r²SCAN+rVV10 had the right sign in 8, and was off by 0.39 eV (72%) on average. The references are all one laboratory's, from growth that may not have reached equilibrium, and no compound was checked.", "On our structures, mostly of non-metals, VASP's single points repeated 133 of r²SCAN+rVV10's barriers to 0.008 eV on average (1% of their mean size), and 159 reaction energies to 0.012 eV (1%). A finer k-mesh moved such values by under 0.01 eV on average (under 1%), and by 0.17 eV at most.", "Segregation energies can depend more on the k-mesh than that average, where the dopant gives a carrier. A dopant can also give its carrier to the surface's own states, and its energy then needn't have levelled off by the deep reference's layer.", "Energies are electronic ones, extrapolated to no smearing, with no zero-point, thermal or entropy terms and no spin–orbit coupling. They hold for this slab and coverage, and the slab's size wasn't varied for this case."], "doubts": ["Some of these results are doubtful; see the notes after them."], "values": [{"quantity": "segregation energy to the top atomic layer", "definition": "The neutral slab's energy with the Ga atom there, less that with it in the ninth atomic layer, so it's negative where the shallower site is favoured. There is one Ga atom to 244 Å² of the face, so neither state is the dilute bulk's. A state whose carrier was spread out was also relaxed from the structure and moments of one in which it's trapped.", "eV": {"r²SCAN+rVV10": -1.26, "HSE06-D3(BJ)": -1.4, "rev-vdW-DF2": -1.08, "RPBE": -1.15}, "agreement": "The slab's 3 methods with dispersion agree on the sign, and span 0.32 eV, or 25% of r²SCAN+rVV10's value. RPBE, without dispersion, has the same sign as r²SCAN+rVV10."}, {"quantity": "segregation energy to the second atomic layer", "definition": "As for the value before, at this site.", "eV": {"r²SCAN+rVV10": -0.69, "HSE06-D3(BJ)": -0.84, "rev-vdW-DF2": -0.57, "RPBE": -0.58}, "agreement": "The slab's 3 methods with dispersion agree on the sign, and span 0.27 eV, or 39% of r²SCAN+rVV10's value. RPBE, without dispersion, has the same sign as r²SCAN+rVV10."}, {"quantity": "segregation energy to the third atomic layer (between the dimer rows)", "definition": "As for the value before, at this site.", "eV": {"r²SCAN+rVV10": -0.44, "HSE06-D3(BJ)": -0.5, "rev-vdW-DF2": -0.24, "RPBE": -0.21}, "agreement": "The slab's 3 methods with dispersion agree on the sign, and span 0.26 eV, or 59% of r²SCAN+rVV10's value. RPBE, without dispersion, has the same sign as r²SCAN+rVV10."}, {"quantity": "segregation energy to the third atomic layer (under a dimer row)", "definition": "As for the value before, at this site.", "eV": {"r²SCAN+rVV10": -0.64, "HSE06-D3(BJ)": -0.73, "rev-vdW-DF2": -0.51, "RPBE": -0.54}, "agreement": "The slab's 3 methods with dispersion agree on the sign, and span 0.22 eV, or 34% of r²SCAN+rVV10's value. RPBE, without dispersion, has the same sign as r²SCAN+rVV10."}, {"quantity": "segregation energy to the fourth atomic layer (between the dimer rows)", "definition": "As for the value before, at this site.", "eV": {"r²SCAN+rVV10": -0.31, "HSE06-D3(BJ)": -0.44, "rev-vdW-DF2": -0.21, "RPBE": -0.23}, "agreement": "The slab's 3 methods with dispersion agree on the sign, and span 0.23 eV, or 74% of r²SCAN+rVV10's value. RPBE, without dispersion, has the same sign as r²SCAN+rVV10."}, {"quantity": "segregation energy to the fourth atomic layer (under a dimer row)", "definition": "As for the value before, at this site.", "eV": {"r²SCAN+rVV10": -0.71, "HSE06-D3(BJ)": -0.6, "rev-vdW-DF2": -0.44, "RPBE": -0.49}, "agreement": "The slab's 3 methods with dispersion agree on the sign, and span 0.27 eV, or 38% of r²SCAN+rVV10's value. RPBE, without dispersion, has the same sign as r²SCAN+rVV10."}, {"quantity": "segregation energy to the sixth atomic layer", "definition": "As for the value before, at this site.", "eV": {"r²SCAN+rVV10": -0.12, "HSE06-D3(BJ)": -0.21, "rev-vdW-DF2": -0.03, "RPBE": -0.04}, "agreement": "The slab's 3 methods with dispersion agree on the sign, and span 0.18 eV, or 150% of r²SCAN+rVV10's value. RPBE, without dispersion, has the same sign as r²SCAN+rVV10."}], "notes": ["HSE06-D3(BJ)'s values are less sure, since the program warned of the state “Ga in the top atomic layer”, the state “Ga in the second atomic layer”, the state “Ga in the third atomic layer (between the dimer rows)”, the state “Ga in the third atomic layer (under a dimer row)”, the state “Ga in the fourth atomic layer (between the dimer rows)”, the state “Ga in the fourth atomic layer (under a dimer row)” and the state “Ga in the ninth atomic layer” (dispersion reference change, gap may close)."], "states": {"about": "All of these are r²SCAN+rVV10's, unless a key names another method. An atom's number is its place in the cell, and a bonded neighbour is any atom within about 1.3 times the sum of the covalent radii, which at a saddle can be a mere contact. Bader's charges are left out where their basins were doubtful, and on a slab with covalent bonds between like atoms, where their signs can mislead. Löwdin's are on another scale, and are too positive by the electrons that their orbitals miss, as their mean shows. Atoms' moments are Hirshfeld's. A slab's gap and edges are those of the whole thin slab at its k-points, surface states and underside included, so they aren't the material's own. Those points omit Γ, so they can overstate even the slab's gap, and serve only to compare states. The dipole is the whole cell's, and is positive where its positive end is on top.", "each": [{"state": "Ga in the top atomic layer", "formula": "GaSi₂₂₃H₃₂", "forms_relaxed_by_dft": 2, "bonded_neighbours_Å": {"Ga11": "Si27 2.39, Si23 2.39, Si12 2.39"}, "loewdin_charges_e": {"Ga11": 0.08, "mean of all atoms": 0.04}, "moments_muB": {"cell": 1.0, "Si12": 0.55}, "gap_eV": {"r²SCAN+rVV10": 0.39, "HSE06-D3(BJ)": 0.74}, "band_edges_from_the_vacuum_eV": {"r²SCAN+rVV10": {"highest_filled": -5.12, "lowest_empty": -4.73}, "HSE06-D3(BJ)": {"highest_filled": -5.26, "lowest_empty": -4.52}}, "dipole_e_Å": -0.23, "positions_Å": "Ga11 8.78 7.80 24.00; Si12 11.16 7.80 24.26; Si23 7.85 5.80 23.12; Si27 7.85 9.81 23.12"}, {"state": "Ga in the second atomic layer", "formula": "GaSi₂₂₃H₃₂", "forms_relaxed_by_dft": 5, "bonded_neighbours_Å": {"Ga23": "Si7 2.33, Si11 2.36, Si38 2.39, Si39 2.62"}, "loewdin_charges_e": {"Ga23": -0.2, "mean of all atoms": 0.04}, "moments_muB": {"cell": 1.0, "Si8": 0.44}, "gap_eV": {"r²SCAN+rVV10": 0.37, "HSE06-D3(BJ)": 0.7}, "band_edges_from_the_vacuum_eV": {"r²SCAN+rVV10": {"highest_filled": -5.1, "lowest_empty": -4.74}, "HSE06-D3(BJ)": {"highest_filled": -5.23, "lowest_empty": -4.53}}, "dipole_e_Å": -0.24, "positions_Å": "Si7 8.78 3.99 23.84; Si11 8.87 7.90 23.89; Ga23 7.69 5.96 23.28; Si38 5.75 5.88 21.88; Si39 9.78 5.77 21.72"}, {"state": "Ga in the third atomic layer (between the dimer rows)", "formula": "GaSi₂₂₃H₃₂", "forms_relaxed_by_dft": 2, "bonded_neighbours_Å": {"Ga38": "Si22 2.41, Si23 2.41, Si54 2.42, Si58 2.42"}, "loewdin_charges_e": {"Ga38": -0.23, "mean of all atoms": 0.04}, "moments_muB": {"cell": 1.0, "Si7": 0.43, "Si10": 0.43, "Si9": -0.22, "Si8": -0.18}, "gap_eV": {"r²SCAN+rVV10": 0.05, "HSE06-D3(BJ)": 0.13}, "band_edges_from_the_vacuum_eV": {"HSE06-D3(BJ)": {"highest_filled": -4.92, "lowest_empty": -4.79}}, "dipole_e_Å": -0.09, "positions_Å": "Si22 3.80 5.87 23.16; Si23 7.90 5.84 23.16; Ga38 5.85 5.85 21.90; Si54 5.83 3.88 20.50; Si58 5.87 7.82 20.50"}, {"state": "Ga in the third atomic layer (under a dimer row)", "formula": "GaSi₂₂₃H₃₂", "forms_relaxed_by_dft": 2, "bonded_neighbours_Å": {"Ga39": "Si55 2.39, Si59 2.45, Si24 2.55, Si23 2.56, Si8 2.95"}, "loewdin_charges_e": {"Ga39": -0.12, "mean of all atoms": 0.04}, "moments_muB": {"cell": 1.0, "Si7": 0.42}, "gap_eV": {"r²SCAN+rVV10": 0.34, "HSE06-D3(BJ)": 0.65}, "band_edges_from_the_vacuum_eV": {"r²SCAN+rVV10": {"highest_filled": -5.09, "lowest_empty": -4.76}, "HSE06-D3(BJ)": {"highest_filled": -5.2, "lowest_empty": -4.54}}, "dipole_e_Å": -0.24, "positions_Å": "Si8 10.90 4.04 23.84; Si23 7.73 5.87 23.26; Si24 11.75 6.08 23.27; Ga39 9.76 5.75 21.72; Si55 9.69 3.86 20.26; Si59 9.81 7.78 20.34"}, {"state": "Ga in the fourth atomic layer (between the dimer rows)", "formula": "GaSi₂₂₃H₃₂", "forms_relaxed_by_dft": 2, "bonded_neighbours_Å": {"Ga58": "Si75 2.41, Si42 2.42, Si38 2.42, Si74 2.43"}, "loewdin_charges_e": {"Ga58": -0.24, "mean of all atoms": 0.04}, "moments_muB": {"cell": 1.0, "Si12": 0.44}, "gap_eV": {"r²SCAN+rVV10": 0.2, "HSE06-D3(BJ)": 0.5}, "band_edges_from_the_vacuum_eV": {"r²SCAN+rVV10": {"highest_filled": -5.09, "lowest_empty": -4.89}, "HSE06-D3(BJ)": {"highest_filled": -5.24, "lowest_empty": -4.74}}, "dipole_e_Å": -0.07, "positions_Å": "Si38 5.82 5.82 21.93; Si42 5.82 9.79 21.93; Ga58 5.88 7.80 20.54; Si74 3.98 7.80 19.04; Si75 7.78 7.80 19.04"}, {"state": "Ga in the fourth atomic layer (under a dimer row)", "formula": "GaSi₂₂₃H₃₂", "forms_relaxed_by_dft": 5, "bonded_neighbours_Å": {"Ga59": "Si76 2.44, Si75 2.49, Si12 2.49, Si43 2.99, Si39 2.99"}, "loewdin_charges_e": {"Ga59": -0.12, "mean of all atoms": 0.04}, "moments_muB": {"cell": 1.0, "Si2": 0.15, "Si5": 0.15, "Si13": 0.15, "Si10": 0.15}, "gap_eV": {"r²SCAN+rVV10": 0.22, "HSE06-D3(BJ)": 0.35}, "band_edges_from_the_vacuum_eV": {"r²SCAN+rVV10": {"highest_filled": -4.77, "lowest_empty": -4.55}, "HSE06-D3(BJ)": {"highest_filled": -4.71, "lowest_empty": -4.36}}, "dipole_e_Å": -0.23, "positions_Å": "Si12 10.37 7.80 23.10; Si39 9.66 5.14 22.01; Si43 9.66 10.46 22.01; Ga59 9.84 7.80 20.67; Si75 7.79 7.80 19.27; Si76 11.75 7.80 19.14"}, {"state": "Ga in the sixth atomic layer", "formula": "GaSi₂₂₃H₃₂", "forms_relaxed_by_dft": 2, "bonded_neighbours_Å": {"Ga87": "Si102 2.39, Si75 2.40, Si103 2.40, Si71 2.40"}, "loewdin_charges_e": {"Ga87": -0.25, "mean of all atoms": 0.04}, "moments_muB": {"cell": 1.0, "Si4": 0.43}, "gap_eV": {"r²SCAN+rVV10": 0.15, "HSE06-D3(BJ)": 0.41}, "band_edges_from_the_vacuum_eV": {"r²SCAN+rVV10": {"highest_filled": -5.04, "lowest_empty": -4.89}, "HSE06-D3(BJ)": {"highest_filled": -5.16, "lowest_empty": -4.75}}, "dipole_e_Å": 0.04, "positions_Å": "Si71 7.71 3.87 19.07; Si75 7.77 7.83 19.08; Ga87 7.77 5.86 17.72; Si102 5.84 5.85 16.32; Si103 9.77 5.85 16.39"}, {"state": "Ga in the ninth atomic layer", "formula": "GaSi₂₂₃H₃₂", "forms_relaxed_by_dft": 3, "bonded_neighbours_Å": {"Ga139": "Si122 2.39, Si151 2.39, Si155 2.39, Si123 2.39"}, "loewdin_charges_e": {"Ga139": -0.25, "mean of all atoms": 0.04}, "gap_eV": {"r²SCAN+rVV10": 0.0, "HSE06-D3(BJ)": 0.09}, "dipole_e_Å": -0.1, "positions_Å": "Si122 5.82 7.80 14.99; Si123 9.77 7.80 15.05; Ga139 7.82 7.80 13.68; Si151 7.81 5.83 12.32; Si155 7.81 9.77 12.32"}]}, "notes_on_the_results": {"doubts": ["In the deep reference the dopant's carrier is spread out, while with the dopant in some shallower sites it's trapped on one other atom. Those values include that trapping, which a hybrid tends to favour.", "In at least one state a bare dimer is flat, with opposed spins, where the clean face's are buckled. ", "The slab is bonded otherwise in the state “Ga in the fourth atomic layer (under a dimer row)” than in “Ga in the ninth atomic layer” (Si7–Si39, Si8–Si39, Si12–Ga59, Si15–Si43 and Si16–Si43 formed), so the energy between them includes that rebuilding."]}, "run_times": ["a run of our DFT code that needed more memory, 45 runs (256 atoms): 365 to 5,829 s each on 16 vCPUs (AMD EPYC, AMD EPYC 9755, Intel Xeon).", "r²SCAN+rVV10 relaxation in our DFT code, with the learned potential PET-MAD choosing the steps, 45 runs (256 atoms): 376 to 5,401 s each on 32 vCPUs (AMD EPYC, AMD EPYC 9755, Intel Xeon).", "r²SCAN+rVV10 single point in our DFT code, with a search for lower electronic states, 45 runs (256 atoms): 258 to 1,940 s each on 16 vCPUs (AMD EPYC, AMD EPYC 9755, Intel Xeon, Intel Xeon 6975P-C, Intel Xeon Platinum 8259CL).", "rev-vdW-DF2 single point in our DFT code, with a search for lower electronic states, 8 runs (256 atoms): 256 to 1,078 s each on 16 vCPUs (AMD EPYC, AMD EPYC 9755, Intel Xeon, Intel Xeon Platinum 8488C).", "RPBE single point in our DFT code, with a search for lower electronic states, 8 runs (256 atoms): 211 to 857 s each on 16 vCPUs (AMD EPYC, AMD EPYC 9755, Intel Xeon, Intel Xeon 6975P-C).", "HSE06-D3(BJ) single point in our DFT code, with a search for lower electronic states, 8 runs (256 atoms): 35 to 96 s each on one H100."]}